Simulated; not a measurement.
{"formula": "MoN2", "space_group": "P-6m2", "property": "infrared spectrum", "method": {"name": "r²SCAN, from the harmonic vibrations at Γ and the Born charges", "program": "dft", "known_error": "In our tests of r²SCAN on 200 measured infrared and Raman lines of 41 crystals, half of the frequencies were within 1.6% and nine in ten within 7%, soft ones worst, but no intensity was compared with a measurement."}, "notes": ["Only a few kinds of bond are examined in naming a mode's motion, so it may also stretch others.", "The lines are at their harmonic, transverse frequencies. Stability away from Γ wasn't calculated. Intensities are areas, averaged over directions and for a mole of the formula as it's written. A relative one has the largest as 100, and is null where symmetry forbids the line. Brackets give the direction of the field that is absorbed. Only the main shares of the kinetic energy are given."], "caution": "The crystal's structure or ground state is in some doubt; see the notes after the results.", "structure": {"cell": {"a": 2.906, "c": 3.876}, "sites": [["Mo", "1a", 0, 0, 0], ["N", "2h", "1/3", "2/3", 0.3205]], "relaxed_in": "r²SCAN", "starting_structure": "a calculated one from the Open Quantum Materials Database"}, "values": {"infrared_active_lines": 2, "strongest_line_cm-1": 761, "its_intensity_km_per_mol": 21.1, "total_intensity_km_per_mol": 21.7, "highest_polar_longitudinal_frequency_cm-1": 763, "lines": [{"frequency_cm-1": 573, "symmetry": "E′ (⊥ c)", "relative_intensity": 3, "raman_active": true, "kinetic_energy": "N 77%, Mo 23%", "motion": "shifts N₂ groups"}, {"frequency_cm-1": 618, "symmetry": "E″", "relative_intensity": null, "raman_active": true, "kinetic_energy": "N 100%", "motion": "turns N₂ groups"}, {"frequency_cm-1": 761, "symmetry": "A2″ (∥ c)", "relative_intensity": 100, "raman_active": false, "kinetic_energy": "N 77%, Mo 23%", "motion": "shifts N₂ groups"}, {"frequency_cm-1": 1085, "symmetry": "A1′", "relative_intensity": null, "raman_active": true, "kinetic_energy": "N 100%", "motion": "stretches N–N"}]}, "ground_state": {"method": "r²SCAN", "program": "dft", "energy_above_hull_meV_per_atom": 41, "magnetic_order": "none"}, "notes_on_the_results": {"notes": ["By symmetry, the optical modes are A1′ + E″, seen in Raman spectra alone; A2″, seen in infrared spectra alone; and E′, seen in both Raman and infrared spectra.", "The Born charges, as means over directions and each element's atoms, are −0.17 for Mo and 0.09 for N. A line's dipole needn't follow from the mean Born charges, since their principal values run from −0.68 to 0.08 for Mo.", "The remaining notes are on the crystal's structure and ground state.", "Another structure of this formula, one built by analogy in space group P6_3/mmc, lies 10 meV per atom below the crystal.", "At its size, the gap in r²SCAN is typically 20 to 40% too narrow, by our tests, and can be under half the real one."]}, "run_times": {"this_property": ["r²SCAN DFPT Γ-point phonons, permittivity and Born charges with their ground state (3 atoms, 968 k-points, further k-points of its own for the field's response): 10 s on 4 vCPUs (Intel Xeon 6975P-C)."]}}